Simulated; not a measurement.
{"film": "amorphous ZrO₂", "gas": "H₂", "method": "Plane-wave PAW DFT in VASP 6.6.1, at Γ, in fixed periodic cells with one neutral molecule or atom of the gas. The learned potential PET-MAD-S 1.6, with D3, proposed the sites and paths, and chose the optimiser's steps. Any structure here was then relaxed on r²SCAN+rVV10's own forces, with a cutoff of 400 eV and VASP's standard PAW datasets for most non-metals. Those settings also gave the vibrations, and leave multiple bonds such as N₂'s about 1% too long. Energies are single points at those structures, with more accurate datasets and a cutoff of 600 eV, in r²SCAN+rVV10, rev-vdW-DF2, PBE0-D3(BJ) and r²SCAN. The last lacks long-range dispersion, and any of them may prefer another site or path than the first's. Spin is assumed to be absent. Energies have no zero-point or thermal term, unless they say so.", "cells": "The film is modelled by 6 periodic cells, with no surface, which were chosen from 12 for a low energy and a wide gap. First the learned potential PET-MAD-S 1.6 quenched them from the melt at a median of about 70 K/ps, with springs to keep hot anions from pairing. r²SCAN, in an earlier build of our DFT code, then aged each by keeping whichever of over 100 local disturbances lowered it, and r²SCAN+rVV10 relaxed it to zero stress. This case tried 5 of them, with their atoms relaxed again in VASP.", "check_against_measurements": "This case has no verdict of its own. r²SCAN+rVV10's medians, with zero-point energy, were compared with measurements by marks that were set beforehand. For He, Ne, H₂, O₂, Ar and N₂ in plain, melt-quenched amorphous SiO₂ they're 0.07 eV from silica glass's heats of solution on average, and five bind too strongly. That passes the mark of 0.1 eV, but is 64% of their mean size, so it shows little more than that they're small. SiO₂ of ordinary density that was built by bond switching does the same.", "known_errors": "These are in r²SCAN+rVV10, with percentages of the values' mean size. A case's cells scatter by 0.12 eV (33%) on average, as a standard deviation, so a median of five is itself rough. In cells of 22 films, nearly all of light elements, eight k-points, relaxing at the final settings, or single points in a second code (our DFT code) each moved the value by at most 0.006 eV (under 2%) on average, as did eight copies of the cell with one molecule, in the learned potential. A harder search from another seed found a site more than 0.05 eV lower in 1 of 30 cells, by 0.38 eV (57% of that one).", "film_alone": {"atoms_in_a_cell": {"O": 72, "Zr": 36}, "density_g_per_cm3": 5.53, "median_gap_at_Γ_eV": {"r²SCAN+rVV10": 4.04, "rev-vdW-DF2": 3.6, "PBE0-D3(BJ)": 5.9, "r²SCAN": 4.06}}, "definitions": "A cell's energy of solution is that of moving one molecule or atom from the vacuum to the lowest site found in that cell, and is negative where it binds. The gas has to stay whole, with no new covalent bond, though it may bind to a metal's ion, and H₂O, NH₃, HF and H₂ to any cation. The potential relaxed it from dozens of starts in each cell, and r²SCAN+rVV10 from the lowest few of those. A real film also has rare sites that cells so small lack, which could hold the first of a gas more tightly. The gas's vibrations are harmonic, with the film held. One whose force constant is negative or under 0.05 eV/Å² is listed as soft, and is raised to that wherever it's used. The film's strain energy is that of its atoms as they stand, with the gas taken away, minus the relaxed film's. Two of the film's atoms count as bonded up to 0.33 Å beyond their covalent radii's sum, but not a metal to a metal, Si or Ge, nor two cations that only share an edge. A bond is listed as broken or made only if their distance also changes by more than 0.5 Å.", "cells_with_a_value": 5, "doubts": ["Some of these results are doubtful; see the notes after them."], "free_gas_in_r²SCAN+rVV10": {"bonds_Å": [0.742], "wavenumbers_per_cm": [4400]}, "median_energy_of_solution_eV": {"r²SCAN+rVV10": 0.08, "rev-vdW-DF2": 0.15, "PBE0-D3(BJ)": 0.02, "r²SCAN": 0.22}, "methods_with_dispersion_agree": {"on_the_sign": true, "spread_eV": 0.13, "as_a_percent_of_r²SCAN+rVV10's": 162}, "r²SCAN+rVV10's_median_with_the_gas's_zero-point_energy_eV": 0.22, "by_cell": {"cell 1": {"energy_above_the_free_gas_eV": {"r²SCAN+rVV10": 0.32, "rev-vdW-DF2": 0.39, "PBE0-D3(BJ)": 0.28, "r²SCAN": 0.46}, "r²SCAN+rVV10": {"zero-point_energy_above_the_free_gas's_eV": 0.16, "gas's_wavenumbers_per_cm": [350, 440, 480, 760, 780, 4230], "gas's_bonds_Å": [0.752], "nearest_contacts_Å": "H···O 1.98, H···O 2.13, H···O 2.32, H···Zr 2.55, H···O 2.62, H···O 2.66", "gas's_Bader_charge": -0.03, "from_its_centre_to_the_untouched_film's_nearest_atom_Å": 2.15, "film's_largest_move_Å": "O 0.17", "film's_strain_energy_eV": 0.1, "film's_bonds_changed": "none", "gas's_atoms_from_its_centre_Å": "H -0.31 -0.03 0.21; H 0.31 0.03 -0.21", "film's_atoms_within_4_Å_of_that_centre": "O -1.60 -1.18 1.19; O 0.84 0.67 -2.17; Zr -1.17 0.93 -2.09; O 2.42 0.93 0.12; O -0.38 2.54 -0.80; O -1.57 -1.13 -1.92; O 1.88 -1.75 0.97; O 0.26 -0.57 2.71; Zr 2.10 0.17 1.98; O 0.91 1.90 1.99; O -2.67 0.84 -0.75; Zr 0.02 -2.39 1.75; Zr 1.67 2.36 -1.13; Zr -2.97 -1.25 -0.42; O -1.88 1.97 1.83; O 1.23 -2.31 -2.02; Zr -1.69 0.18 2.94; Zr -0.38 3.31 1.19; O -0.05 -3.60 0.00; Zr 2.13 -0.66 -2.96; Zr 2.48 -2.99 -0.52; O 3.48 -1.27 -1.51"}}, "cell 2": {"energy_above_the_free_gas_eV": {"r²SCAN+rVV10": 0.25, "rev-vdW-DF2": 0.31, "PBE0-D3(BJ)": 0.21, "r²SCAN": 0.39}, "r²SCAN+rVV10": {"zero-point_energy_above_the_free_gas's_eV": 0.16, "gas's_wavenumbers_per_cm": [300, 470, 520, 660, 680, 4300], "gas's_bonds_Å": [0.748], "nearest_contacts_Å": "H···O 2.28, H···O 2.29, H···O 2.37, H···O 2.40, H···Zr 2.45, H···O 2.45", "gas's_Bader_charge": -0.01, "from_its_centre_to_the_untouched_film's_nearest_atom_Å": 2.21, "film's_largest_move_Å": "O 0.34", "film's_strain_energy_eV": 0.08, "film's_bonds_changed": {"made": {"Zr–O": 1}}, "gas's_atoms_from_its_centre_Å": "H 0.34 0.10 0.12; H -0.34 -0.10 -0.12", "film's_atoms_within_4_Å_of_that_centre": "Zr 0.78 0.03 -2.29; O -1.87 1.18 1.01; O 1.83 -1.34 -1.09; O -0.12 -2.24 1.26; O 1.36 1.31 1.76; O -0.65 -1.41 -2.06; O -0.98 1.12 -2.14; O 2.00 1.34 -1.27; O -2.78 -1.23 0.44; Zr -0.51 2.06 2.34; Zr -1.89 2.43 -0.84; O -0.83 -0.33 3.07; Zr 1.72 -2.76 0.43; Zr 2.94 1.40 0.52; O -0.76 3.40 0.76; Zr -1.85 -3.03 0.39; Zr -2.77 -0.25 2.33; O 0.19 -3.87 -0.79"}}, "cell 3": {"energy_above_the_free_gas_eV": {"r²SCAN+rVV10": 0.05, "rev-vdW-DF2": 0.13, "PBE0-D3(BJ)": -0.01, "r²SCAN": 0.19}, "r²SCAN+rVV10": {"zero-point_energy_above_the_free_gas's_eV": 0.16, "gas's_wavenumbers_per_cm": [340, 470, 560, 640, 770, 4220], "gas's_bonds_Å": [0.754], "nearest_contacts_Å": "H···O 2.31, H···O 2.36, H···O 2.39, H···Zr 2.40, H···O 2.44, H···O 2.44", "gas's_Bader_charge": -0.01, "from_its_centre_to_the_untouched_film's_nearest_atom_Å": 2.37, "film's_largest_move_Å": "O 0.14", "film's_strain_energy_eV": 0.05, "film's_bonds_changed": "none", "gas's_atoms_from_its_centre_Å": "H -0.06 0.16 -0.34; H 0.06 -0.16 0.34", "film's_atoms_within_4_Å_of_that_centre": "Zr 2.33 -0.02 -0.43; O 1.35 1.90 -0.89; O -1.58 -1.19 -1.59; O -2.01 -0.57 1.56; O 1.99 -0.51 1.65; O -0.60 -2.42 0.95; O -1.83 2.03 0.18; O 1.72 -2.08 -0.60; O 1.30 -0.47 -2.48; O -0.12 2.07 1.97; Zr 0.14 -2.12 -2.13; Zr -0.17 3.20 0.18; Zr -2.69 -1.80 0.08; Zr 1.40 -2.54 1.51; Zr -2.08 1.29 2.28; Zr -1.38 -1.98 3.01"}}, "cell 4": {"energy_above_the_free_gas_eV": {"r²SCAN+rVV10": 0.08, "rev-vdW-DF2": 0.15, "PBE0-D3(BJ)": 0.02, "r²SCAN": 0.22}, "r²SCAN+rVV10": {"zero-point_energy_above_the_free_gas's_eV": 0.14, "gas's_wavenumbers_per_cm": [280, 410, 480, 560, 620, 4290], "gas's_bonds_Å": [0.75], "nearest_contacts_Å": "H···O 2.38, H···O 2.47, H···O 2.49, H···O 2.49, H···O 2.52, H···Zr 2.58", "gas's_Bader_charge": -0.01, "from_its_centre_to_the_untouched_film's_nearest_atom_Å": 2.45, "film's_largest_move_Å": "O 0.11", "film's_strain_energy_eV": 0.04, "film's_bonds_changed": "none", "gas's_atoms_from_its_centre_Å": "H -0.11 0.23 0.27; H 0.11 -0.23 -0.27", "film's_atoms_within_4_Å_of_that_centre": "O 2.39 0.63 0.21; O -2.39 0.89 0.20; Zr -2.22 -1.21 0.63; O 0.91 -1.96 1.47; O -1.91 -0.94 -1.59; O 0.17 0.53 -2.64; O -1.38 -0.39 2.30; Zr -1.77 1.20 -1.81; O -0.48 2.68 -0.99; O 2.50 -1.74 -0.78; O -1.22 -3.04 0.44; Zr 2.77 -1.08 1.54; O -0.83 2.76 1.75; Zr 0.90 -3.39 -0.11; O -0.36 -3.09 -1.85; Zr 0.07 -1.28 3.39; Zr 0.98 2.59 -2.39; Zr -0.69 -1.52 -3.29; Zr 3.42 0.07 -1.46; Zr -2.22 1.64 2.54; O 0.53 0.79 3.66; O 2.05 3.30 -0.57"}}, "cell 5": {"energy_above_the_free_gas_eV": {"r²SCAN+rVV10": 0.03, "rev-vdW-DF2": 0.11, "PBE0-D3(BJ)": -0.03, "r²SCAN": 0.16}, "r²SCAN+rVV10": {"zero-point_energy_above_the_free_gas's_eV": 0.14, "gas's_wavenumbers_per_cm": [180, 380, 470, 660, 840, 4180], "gas's_bonds_Å": [0.756], "nearest_contacts_Å": "H···O 2.18, H···O 2.24, H···O 2.33, H···Zr 2.40, H···O 2.55, H···O 2.68", "gas's_Bader_charge": -0.01, "from_its_centre_to_the_untouched_film's_nearest_atom_Å": 2.39, "film's_largest_move_Å": "O 0.08", "film's_strain_energy_eV": 0.05, "film's_bonds_changed": "none", "gas's_atoms_from_its_centre_Å": "H 0.21 -0.16 0.27; H -0.21 0.16 -0.27", "film's_atoms_within_4_Å_of_that_centre": "Zr -1.87 -0.13 1.45; O -0.01 -0.70 2.37; O 1.53 -1.97 0.09; O 1.97 1.04 -1.25; O -2.52 0.40 -0.49; O -1.10 -2.23 -1.10; O -1.37 1.89 1.53; Zr -1.80 2.59 -0.36; Zr 2.76 -0.87 -1.35; O -1.07 2.20 -2.19; O 2.69 0.69 1.84; O 0.21 3.36 -0.41; Zr -2.55 -1.03 -2.07; O 1.36 -1.71 -2.71; Zr 0.87 2.56 -2.28; Zr 0.69 -3.25 -1.44; O -1.04 -0.59 -3.48; O -2.36 -1.96 2.13; Zr 1.68 0.09 3.41; Zr 3.36 2.10 0.04"}}}, "notes_on_the_results": {"doubts": ["The gas broke up or bonded to the film in 62 of the learned potential's 1442 relaxations to a site. Those runs are left out. Many starts force it into tight places, so that share isn't a likelihood. Such a reaction could hold it more tightly, or carry it through in another form."]}, "run_times": ["r²SCAN+rVV10 relaxation and vibrations of the free gas, in VASP (2 atoms): 198 s on 16 vCPUs (AMD EPYC).", "single points in r²SCAN+rVV10, then rev-vdW-DF2, then r²SCAN, then PBE0-D3(BJ), in VASP, 16 runs (2 to 110 atoms): 162 to 5,860 s each on 16 vCPUs (AMD EPYC, Intel Xeon).", "r²SCAN+rVV10 relaxation of the film alone, in VASP, 10 runs (108 atoms): 256 to 1,564 s each on 16 vCPUs (AMD EPYC, Intel Xeon).", "the search for sites and paths with the learned potential PET-MAD-S 1.6, 5 runs (110 atoms): 4,029 to 10,885 s each on 16 vCPUs (AMD EPYC).", "r²SCAN+rVV10 relaxation of the gas at a site, in VASP, 18 runs (110 atoms): 195 to 527 s each on 16 vCPUs (AMD EPYC, Intel Xeon).", "r²SCAN+rVV10 search for the saddle at a top, in VASP, 31 runs (110 atoms): 514 to 4,888 s each on 16 vCPUs (AMD EPYC, Intel Xeon).", "r²SCAN+rVV10 relaxations from both sides of the highest top, in VASP, 5 runs (110 atoms): 1,702 to 3,397 s each on 16 vCPUs (AMD EPYC, Intel Xeon).", "single points in r²SCAN+rVV10, in VASP, 10 runs (108 atoms): 345 to 684 s each on 16 vCPUs (AMD EPYC, Intel Xeon).", "r²SCAN+rVV10 vibrations of the gas in the held film, in VASP, 10 runs (110 atoms): 838 to 1,282 s each on 16 vCPUs (AMD EPYC, Intel Xeon)."]}